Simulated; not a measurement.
{"formula": "ScHfPTe", "space_group": "R3m", "property": "optical response and colour of a metal", "method": {"name": "r²SCAN", "program": "dft", "known_error": "In our tests on 21 metals, its reflectance near 633 nm missed the measured one by 4 percentage points in the median, but by 19 to 28 in copper, TiN and AuAl₂, and in an earlier test by 38 in VN."}, "notes": ["The spectrum is that of independent particles, without local fields or spin–orbit coupling. The free electrons' damping isn't calculated, but taken as 0.1 eV. The transitions between bands are smeared by 0.1 eV, and their lifetimes, which would smooth peaks and dips, are left out.", "A reflectance is a flat surface's at normal incidence, and the colour is that of its mirror reflection in daylight. They and ε are means over polarisations. The film is free-standing and has that mean ε, and the sunlight is AM1.5G. The sphere is far smaller than the wavelength, and a value for a range is a mean over photon energy. The dip is the lowest clear local minimum from 390 to 750 nm, and its place is only rough."], "caution": "Some of these results are doubtful; see the notes after them.", "values": {"unscreened_plasma_energy_of_free_electrons_eV": null, "polarisation_of_plasmon_and_onset": "none, as they are those of the mean ε", "lowest_plasmon_eV": null, "interband_onset_eV": null, "reflectance_percent": {"450 nm": 37, "550 nm": 37, "633 nm": 43, "650 nm": 44}, "permittivity_at_633_nm": {"ε1": 2.4, "ε2": 11}, "dip_in_reflectance": {"wavelength_nm": 480, "reflectance_percent": 36}, "interband_ε2": {"0.5 eV": 75, "0.75 eV": 38, "1 eV": 27, "1.25 eV": 21, "1.5 eV": 17, "2 eV": 11, "3 eV": 12, "5 eV": 8.8}, "colour_CIELAB": {"L*": 68, "a*": 4, "b*": 1, "C*": 4}, "sunlight_absorbed_by_an_opaque_piece_percent": 52, "daylight_through_a_10_nm_film_percent": 39, "width_of_hyperbolic_range_eV": 0.0, "absorption_of_a_small_sphere_in_water_um2_per_um3": {"400 to 700 nm": 15, "700 to 1350 nm": 6.9}, "mean_interband_ε2_from_800_to_2500_nm": 31}, "structure": {"cell": {"a": 3.818, "c": 20.276}, "sites": [["Sc", "3a", 0, 0, 0], ["Hf", "3a", 0, 0, 0.2007], ["P", "3a", 0, 0, 0.5981], ["Te", "3a", 0, 0, 0.7698]], "relaxed_in": "r²SCAN", "starting_structure": "a calculated one from the Alexandria database"}, "ground_state": {"method": "r²SCAN", "program": "dft", "energy_above_hull_meV_per_atom": 100, "magnetic_order": "none"}, "notes_on_the_results": {"notes": ["In this method it is a semimetal, whose few free carriers depend on how the Fermi level is smeared. Their plasma energy comes out about 1.0 eV (1.1 across c and 0.8 along c), which is too rough to count as a value, and the plasmon gets none either.", "Up to 8 eV, the mean ε₂ of the transitions between bands has a local peak of 13 at 3.8 eV. It is already over 1 at 0.3 eV, the lowest energy that is looked at, so no onset is given.", "At 633 nm, by axis, ε is −0.60 + 11i across c and 8.4 + 11i along c. Depending on the polarisation, it reflects 45% across c and 38% along c, a contrast of 6 points by the unrounded values.", "The absorption of a small sphere of it in water has no strong, clear peak between 0.5 and 5 eV, but rises to 53 μm² per μm³ by 5 eV. The sphere's plasmon needs ε₁ near −3.5 and a small ε₂.", "From 0.49 eV to 2.01 eV, ε₁ is negative for one polarisation and positive for another, and that is the widest of several such stretches. But to count as hyperbolic it has to be larger in size than ε₂ in both, and no such range is 0.05 eV wide. Within that stretch it comes nearest at 0.68 eV, where ε is −8.9 + 49i across c and 14 + 32i along c.", "The remaining notes are on the crystal's structure and ground state.", "The ground state's bands, in r²SCAN, touch or overlap only slightly, and that functional can close a real gap."]}, "run_times": {"this_property": ["r²SCAN single point with independent-particle optics (4 atoms, 864 k-points, 65 bands, k·p interpolation between the k-points): 46 s on 4 vCPUs (Intel Xeon)."]}}